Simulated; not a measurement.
{"title": "Infrared bands before and after a step. Dissociative adsorption, on bare anatase TiO₂(101): HfCl₄ dissociates at its bond to Cl", "sort": "dissociative adsorption", "process": "Steps of this sort occur in chemical vapour and atomic layer deposition. These molecules and this surface are one of many combinations that were calculated for comparison, and need not be a working process.", "equation": "HfCl₄ → HfCl₃* + Cl*", "notation": "A star marks what is bound to the surface.", "surface": "bare anatase TiO₂(101)", "molecules": ["HfCl₄, hafnium tetrachloride"], "series": [{"series": "on several surfaces: HfCl₄ dissociates at its bond to Cl", "what_changes": "the surface", "here": "bare anatase TiO₂(101)"}, {"series": "on bare anatase TiO₂(101): MCl₄ dissociates at its bond to Cl", "what_changes": "the central atom M", "here": "Hf"}, {"series": "on bare anatase TiO₂(101): HfL₄ dissociates at its bond to L", "what_changes": "the ligand L", "here": "Cl"}, {"series": "on bare anatase TiO₂(101): HfCl₄ loses one Cl after another, the first as it arrives from the gas", "what_changes": "the number of ligands already lost", "here": 0}], "method": {"structures": "The slab was cut from the bulk crystal, with 4 corrugated layers, of which the lowest is held. Its back is bare and relaxed. The cell has r²SCAN+rVV10's own lattice constants. A learned potential (or in a few steps a rule) proposed the step's product, and r²SCAN+rVV10 in our DFT code relaxed it and the surface before the step. Lower forms may exist. The periodic cell is 11.33 by 10.25 Å at 90°, with about 10 Å of vacuum along z. For this record each method relaxed all but the 36 held atoms again, in that same cell, by our quasi-Newton optimiser on VASP's forces, to 0.015 eV/Å unless a doubt says otherwise.", "dft": "Plane-wave PAW DFT in VASP 6.6.1, with a cutoff of 520 eV, the Γ point alone, Gaussian smearing of 0.01 eV, a dipole correction, and no spin unless a note says so. A value is r²SCAN+rVV10's unless it names another method.", "vibrations": "Each method's force constants are from central differences of its forces, at ±0.03 Å, or ±0.015 Å for an H on C, N, O, F or another H. Only the atoms whose positions are listed move: the added and the reacting groups, some other groups whose bond to H the step stretches, shortens or turns, and some of the atoms that hold them. The others are held in place, and atoms that a translation of the slab relates share their constants.", "bands": "A band gathers nearby modes with one assignment, and gives their summed intensity and their mean wavenumber, weighted by the intensities of r²SCAN+rVV10's modes. Another method's modes, and those with every moving H replaced by D, are matched by overlap, and left out where that is poor. Modes under 300 cm⁻¹ aren't given, nor the slab's own, nor most that are dark because like groups move out of phase. A band's coupling is the kinetic energy that the held neighbours would have as free masses, as a share of its own. It's stated from 4%, where the band is less sure, and the band is left out from 8%, or from 30% for a ligand's own motion. Some that are given still lie among the slab's own phonons, and would mix with them.", "assignments": "Our code makes the assignments, by each bond's share of the potential energy and the bends' kinetic energies. Shares are rough for bends, and for bonds in a ring or a bridge, so a name with a share under half is unsure too. “On” lists a group's bonded neighbours, and a dash says nothing of a bond's order. Symmetric and antisymmetric compare a bridge's bonds to like atoms, and otherwise the like bonds of the atom that is named first. A skeletal bend changes the directions of the named atom's bonds to heavy atoms. Its share is scaled down above 1100 cm⁻¹, where such motion is mostly recoil. A force constant is the Cartesian one between the bond's two atoms, along the bond, and not a valence one.", "intensities": "An intensity is the usual double-harmonic one, per mole of cells, for only the named directions of the field. The normal one is from the slope of the whole cell's dipole, so it includes the slab's screening, and is that for a field in the vacuum. The in-plane one sums both directions, from PBEsol's Born charges by perturbation theory, with no dipole correction. These are rough on so few k-points, and what their sum misses zero by is taken off the slab's own heavy atoms."}, "known_errors": ["Against 27 measured bands of groups on oxides and nitrides, mostly as powders or films, r²SCAN+rVV10's wavenumbers (with anharmonicity for stretches of H, and otherwise harmonic) are a median 1.5% off, or 27 cm⁻¹, with 11 too high. 25 are within 6%, and the worst is 9% off. Of 24 differences of 20 cm⁻¹ or more between like bands, 19 have the right sign, and their median error is 60%. 2 more measured bands couldn't be matched with a calculated one. 1 hadn't finished, and couldn't turn the verdict. That missed our marks, which were a median of 2.5%, nine in ten within 6%, four signs in five, and differences to 50%.", "Intensities weren't checked on surfaces. In 21 measured bands of 8 small gases, r²SCAN+rVV10's are a median 18% off, and lie between 0.7 and 1.6 times the measured ones, which are themselves unsure by 10 to 20%.", "On 10 structures, letting one more shell of atoms move moved the bands above 1200 cm⁻¹ by a median of under 0.1% (at most 0.9%), and moved or split the lower ones by a median 0.7% (at most 7.4%). The former's intensities of over 10 km/mol changed by a median of under 1% (at most 87%).", "On 10 structures, a cutoff of 800 eV with finer grids (or on a metal a finer k-mesh and semicore shells) moved the bands above 1200 cm⁻¹ by a median 0.4% (at most 0.9%), and moved or split the lower ones by a median 0.2% (at most 2.1%). The former's intensities of over 10 km/mol changed by a median 3% (at most 25%).", "Wavenumbers are unscaled, and are for this one structure at rest, with its periodic images moving in phase. Overtones, Fermi resonances, line widths, temperature, other conformers and sites, and coupling to groups that are held are all left out."], "after_the_step": {"moving_atoms": "HfTi₇O₃Cl₄", "modes_given": "1 of 45", "bands": [{"assignment": "Ti–O stretch of O on Hf and two Ti", "at": "O142", "share_percent": 42, "mixed_with": "symmetric Hf–O stretch of O on Hf and two Ti (33%)", "modes": 1, "harmonic_per_cm": {"r²SCAN+rVV10": 684, "rev-vdW-DF2": 662, "PBEsol": 670}, "normal_intensity_km_per_mol": {"r²SCAN+rVV10": 150, "rev-vdW-DF2": 130, "PBEsol": 130}, "in_plane_intensity_km_per_mol": {"PBEsol": 64}, "bond_Å": {"r²SCAN+rVV10": 1.899, "rev-vdW-DF2": 1.907, "PBEsol": 1.895}, "force_constant_eV_per_Å2": 7.0}], "strongest_left_out_for_their_coupling": ["Ti–O stretch of O on Hf and two Ti", "antisymmetric Ti–O stretch of O on Hf and two Ti", "Ti–O stretch of O on Hf and three Ti", "skeletal bend at Ti on five O", "antisymmetric Hf–O stretch of O on Hf and two Ti", "antisymmetric Ti–O stretch of O on Hf and three Ti"], "agreement": "rev-vdW-DF2's wavenumbers lie a mean 3.2% below r²SCAN+rVV10's. PBEsol's wavenumbers lie a mean 2.0% below r²SCAN+rVV10's.", "positions_Å": "Ti115 1.91 3.97 15.95; Ti118 -1.89 3.91 15.99; Ti120 0.01 -1.32 16.20; O127 0.08 0.74 17.03; Ti133 1.98 1.04 16.57; Ti135 3.78 6.09 17.15; Ti136 -2.01 1.01 16.77; Ti138 -0.01 6.17 16.86; O139 1.72 2.69 17.52; O142 -1.68 2.80 17.52; Hf145 0.04 2.38 18.60; Cl146 1.16 1.59 20.48; Cl147 3.73 5.20 19.18; Cl148 -1.78 0.64 19.23; Cl149 -0.01 4.77 19.19"}, "notes": ["No bands were calculated before the step, where the reacting site has only bare atoms."], "run_times": ["r²SCAN+rVV10 relaxation in VASP, after a rough warm-up in PBEsol (149 atoms): 3,069 s on 32 vCPUs (AMD EPYC).", "r²SCAN+rVV10 force constants and dipole derivatives by finite differences in VASP, after a rough warm-up in PBEsol, 8 runs (149 atoms): 4,579 to 13,400 s each on 32 vCPUs (AMD EPYC, Intel Xeon).", "rev-vdW-DF2 relaxation in VASP, after a rough warm-up in PBEsol (149 atoms): 3,576 s on 32 vCPUs (AMD EPYC).", "rev-vdW-DF2 force constants and dipole derivatives by finite differences in VASP, after a rough warm-up in PBEsol, 4 runs (149 atoms): 6,585 to 11,612 s each on 32 vCPUs (AMD EPYC).", "PBEsol relaxation in VASP, after a rough warm-up in PBEsol (149 atoms): 1,588 s on 32 vCPUs (AMD EPYC).", "PBEsol force constants and dipole derivatives by finite differences in VASP, after a rough warm-up in PBEsol, 2 runs (149 atoms): 11,022 to 17,101 s each on 32 vCPUs (AMD EPYC).", "PBEsol Born charges by perturbation theory in VASP, after a rough warm-up in PBEsol (149 atoms): 29,351 s on 32 vCPUs (AMD EPYC)."]}